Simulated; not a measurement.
{"formula": "Re3Se4Cl", "space_group": "P-1", "property": "refractive index and optical absorption", "method": {"name": "r²SCAN+rVV10 by independent particles, moved to HSE06's gap, without excitons, local fields, phonons or spin–orbit coupling", "program": "dft", "known_error": "In our tests on 54 crystals with direct gaps over 1.2 eV, it missed the refractive index measured below the gap by 3% on average, while Abbe numbers were about a quarter too high, and absorption near the edge was often only half the measured."}, "notes": ["Local fields would lower the index and the absorption most for light polarised perpendicular to its layers. In our tests on four layered semiconductors, that index less the one within the layers was 0.2 to 0.6 too high, so a large birefringence may be half the real one, and a small one many times too small or of the wrong sign. If p, d or f levels of Re form a band edge, spin–orbit coupling mixes them, which can brighten a weak or forbidden transition, though not one that parity forbids, and can shrink the spread between polarisations.", "The onsets share the error of HSE06's gap. We have no test on such crystals, and in our tests on other compounds of early transition metals HSE06 was usually wider than the measured gap, mostly an edge of absorption, by 0.4 to 1.0 eV.", "The remaining notes are on the crystal's structure and ground state.", "The gap in r²SCAN+rVV10 is typically 20 to 30% too narrow, by our tests."], "caution": "Some of these results are doubtful; see the notes after them.", "structure": {"cell": {"a": 6.611, "b": 6.654, "c": 8.84, "alpha": 76.84, "beta": 70.09, "gamma": 86.27}, "sites": [["Re", "2i", 0.1071, 0.2464, 0.4635], ["Re", "2i", 0.1588, 0.6277, 0.2831], ["Re", "2i", 0.2249, 0.538, 0.5695], ["Se", "2i", 0.0423, 0.3377, 0.1904], ["Se", "2i", 0.1699, 0.1732, 0.7367], ["Se", "2i", 0.2851, 0.8993, 0.393], ["Se", "2i", 0.4764, 0.4066, 0.3109], ["Cl", "2i", 0.3586, 0.7896, 0.0114]], "relaxed_in": "r²SCAN+rVV10", "starting_structure": "a calculated one from the Materials Project"}, "values": {"refractive_index_at_long_wavelengths": 3.33, "electronic_permittivity": 11.1, "refractive_index_at_589_nm": 4.23, "refractive_index_at_589_nm_by_polarisation": {"at 40° from c": 3.87, "at 41° from b": 4.26, "at 40° from a": 4.56}, "birefringence_at_long_wavelengths": 0.234, "birefringence_at_589_nm": 0.698, "abbe_number": null, "onset_of_direct_absorption_at_1_per_μm_eV": 1.91, "onset_above_band_gap_eV": 0.2, "onset_of_direct_absorption_at_10_per_μm_eV": 2.06, "direct_absorption_at_589_nm_per_μm": 13, "efficiency_of_an_ideal_solar_cell_0.5_μm_thick_by_direct_absorption_percent": 21.3}, "ground_state": {"method": "r²SCAN+rVV10", "program": "dft", "energy_above_hull_meV_per_atom": 0, "magnetic_order": "none"}, "notes_on_the_results": {"notes": ["Every transition is moved up by 0.45 eV, which makes the least direct gap 1.91 eV, as in HSE06. The band gap in HSE06 is 1.71 eV, and without phonons nothing is absorbed between the two.", "The transition across r²SCAN+rVV10's least direct gap, at Γ, is weak: its Kane energy 2|p|²/m is 0.81 eV, as a mean over polarisations. The first transition at that point whose mean Kane energy is 1 eV or more lies 1.56 eV higher.", "Some polarisation reaches 1 per μm at 1.91 eV, and at 2.03 eV all of them do, a spread of 0.12 eV. The first polarisation lies at 43° from b and the last at 41° from c, 89° apart.", "Up to 9 eV, the mean ε₂, smoothed, has a peak of 14 at 3.8 eV.", "Light of 589 nm lies above the direct gap, so the index there is the real part of a complex one, which we haven't tested and which can change fast with the wavelength. The mean index doesn't rise from 656 nm to 486, where it is 4.02 and 3.92, so it has no Abbe number.", "Sunlight (AM1.5G) offers 22.2 mA/cm² above the band gap of 1.71 eV, of which a film 500 nm thick on a mirror, with no reflection at its front, absorbs 16.5 by direct transitions. With only the radiative loss of a perfect absorber with that gap, a film's efficiency would be 21.3%.", "Spin–orbit coupling, which is left out, narrows the least direct gap by 0.10 eV, and may move the onsets by as much."]}, "run_times": {"this_property": ["HSE06 single point with band energies (16 atoms, 48 k-points, bands at 7 k-points): 47 s on 32 vCPUs (AMD EPYC).", "r²SCAN+rVV10 single point with independent-particle optics, 2 runs (16 atoms, 54 k-points): 25 s (1 k-point for the optics, 54 empty bands) and 5.6 min (97 empty bands) on 16 vCPUs (AMD EPYC).", "Together these used 2.0 vCPU-hours."]}}